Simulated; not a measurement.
{"reaction": "AlMe2(OH) → AlMe2 + OH", "what": "Loss of OH from hydroxodimethylaluminium as a radical, in the gas", "ligands": {"Me": "methyl", "OH": "hydroxo"}, "about": "Each species is calculated as one uncharged molecule in vacuum, in its lowest form found, whatever its form in a real solid, liquid or vapour. Molecules are chosen to fill series, and some have never been made.", "series": ["Loss of OH from MMe2(OH) as a radical, in the gas", "Loss of X from AlMe2X as a radical, in the gas", "Loss of OH from Al(OH)Z2 as a radical, in the gas", "Loss of OH from Al(OH)ₙMe₃₋ₙ as a radical, in the gas"], "method": {"program": "The DFT code, in Gaussian basis sets, with all electrons and scalar relativity (X2C).", "structures": "Shapes, conformers and spins were searched with the learned potential OrbMol-v2. The lowest few of each spin were then relaxed in PBE0-D3(BJ), which also gave the harmonic vibrations. That used x2c-TZVPPall on C and H, and the energies' basis on other atoms.", "energies": "Single points on those structures, each with a search for lower electronic states, in x2c-TZVPPall (quadruple zeta from K on) with added diffuse functions, and with no counterpoise correction. Open shells are unrestricted, and so is a singlet where that lowers it. Each species has the spin that is lowest in ωB97M-V, which is the main method. ωB97M(2) is a double hybrid.", "CCSD(T)": "On restricted Hartree–Fock orbitals, in x2c-TZVPPall, plus MP2's change on going to x2c-QZVPPall with added diffuse functions. Hf to Hg instead have cc-pwCVTZ-PP and cc-pwCVQZ-PP, with core potentials. The valence is correlated, with any shells just under it, and the rest is frozen. It isn't extrapolated to a complete basis.", "thermal_terms": "An ideal gas at 1 bar, of rigid rotors with PBE0-D3(BJ)'s unscaled harmonic vibrations. The entropy of modes under about 100 cm⁻¹ is damped by Grimme's formula. Only one conformer counts, so entropies and free energies of floppy molecules are rough. All the methods share these terms, and the spin–orbit shift.", "charges_and_bond_orders": "Intrinsic charges and spin populations come from the DFT code's own form of intrinsic atomic orbitals, and bond orders are Wiberg–Mayer indices in similar orbitals.", "spin_orbit_coupling": "Only degenerate radicals' first-order lowering is counted, from their PBE0 orbitals, or for a free atom from the DFT code's built-in PBE atom."}, "check_against_measurements": "This reaction counts as unchecked, as the check had too few cases like it. On 36 measured main-group bond enthalpies (nearly all to H, halogens or alkyls, and none of them to Ga or In), ωB97M-V is off by a mean of 10 kJ/mol (3.1%), and passes the marks that were set beforehand.", "check_of_the_search": "Of 139 random reactions that were searched again, with 2.5 times the effort and other random starts, 0 of 263 species and 2 of 32 saddles came out over 4 kJ/mol lower. The largest fall in a barrier was 41 kJ/mol (13%). The reaction enthalpies moved by a mean of 0.1 kJ/mol (0.04%). That leaves out 1 whose repeat hadn't ended.", "products_less_reactants": {"enthalpy_at_298_K_kJ_per_mol": {"ωB97M-V": 552.9, "PBE0-D3(BJ)": 522.7, "r²SCAN-D4": 527.7, "ωB97M(2)": 550.2, "CCSD(T)": 549.0}, "agreement": "The 5 values agree on its sign. They span 30 kJ/mol, or 5% of ωB97M-V's.", "its_parts_kJ_per_mol": {"ωB97M-V electronic energy": 565.6, "spin–orbit shift": -0.8, "PBE0-D3(BJ) zero-point energy": -16.9, "heating to 298 K": 5.0}, "PBE0-D3(BJ)_entropy_at_298_K_J_per_mol_K": 144, "ωB97M-V_Gibbs_energy_at_1_bar_kJ_per_mol": {"298 K": 510, "500 K": 480, "700 K": 451}, "D3(BJ)_dispersion's_part_of_PBE0's_value_kJ_per_mol": 2.0}, "the_broken_bond_in_PBE0-D3(BJ)": {"ligand": "OH", "distances_Å": {"Al–O": 1.705}, "bond_order": 0.83, "relaxed_force_constant_N_per_m": 384, "ligand's_intrinsic_charge_e": -0.51, "ligand's_Bader_charge_e": -0.85, "electronic_energy_to_part_the_unrelaxed_fragments_kJ_per_mol": 538, "their_relaxation_afterwards_kJ_per_mol": {"the rest": -3, "the ligand": -1}}, "ceilings_on_the_rate": {"method": "A rough ceiling, as no path was searched: the equilibrium constant, times the rate at which the two products would rejoin if every collision of hard spheres 5 Å across did so, and at most kT/h. A barrier to rejoining, a change of spin or the need to line up makes the real rate lower, perhaps by powers of ten. It's the forward rate alone, in the high-pressure limit, so a small molecule at a reactor's pressure can be far slower, and a surface far faster. The rates aren't checked against measurements, and an error of 10 kJ/mol changes one 8-fold at 300 °C. The methods share their entropies, whose error can be tenfold too, and isn't in the spread.", "200 °C": {"log10_of_the_rate_per_s": {"ωB97M-V": -43.4, "PBE0-D3(BJ)": -40.1, "r²SCAN-D4": -40.7, "ωB97M(2)": -43.1, "CCSD(T)": -43.0}, "spread_across_methods_in_powers_of_ten": 3.3, "in_ωB97M-V": {"set_by": "the products' parting", "ΔH_kJ_per_mol": 553, "log10_of_the_prefactor_of_exp(−ΔH/RT)_per_s": 17.6}}, "300 °C": {"log10_of_the_rate_per_s": {"ωB97M-V": -32.8, "PBE0-D3(BJ)": -30.1, "r²SCAN-D4": -30.5, "ωB97M(2)": -32.6, "CCSD(T)": -32.5}, "spread_across_methods_in_powers_of_ten": 2.7, "in_ωB97M-V": {"set_by": "the products' parting", "ΔH_kJ_per_mol": 552, "log10_of_the_prefactor_of_exp(−ΔH/RT)_per_s": 17.5}}, "400 °C": {"log10_of_the_rate_per_s": {"ωB97M-V": -25.4, "PBE0-D3(BJ)": -23.0, "r²SCAN-D4": -23.4, "ωB97M(2)": -25.2, "CCSD(T)": -25.1}, "spread_across_methods_in_powers_of_ten": 2.3, "in_ωB97M-V": {"set_by": "the products' parting", "ΔH_kJ_per_mol": 552, "log10_of_the_prefactor_of_exp(−ΔH/RT)_per_s": 17.4}}}, "species": [{"species": "AlMe2(OH)", "name": "hydroxodimethylaluminium", "formula": "C2H7AlO", "spin": "singlet", "starts_relaxed": {"by the learned potential": 24, "by DFT, until clearly higher": 1}, "in_PBE0-D3(BJ)": {"bonds_to_the_centre": [{"ligand": "Me", "count": 2, "distances_Å": {"Al–C": 1.945}, "bond_order": 0.82, "relaxed_force_constant_N_per_m": 237, "ligand's_intrinsic_charge_e": -0.39}, {"ligand": "OH", "count": 1, "distances_Å": {"Al–O": 1.705}, "bond_order": 0.83, "relaxed_force_constant_N_per_m": 384, "ligand's_intrinsic_charge_e": -0.51}], "angles_degrees": {"C–Al–C": [125], "C–Al–O": [115, 120]}, "centre's_charge_e": {"intrinsic": 1.29, "Bader": 2.36}, "dipole_moment_D": 1.3, "highest_filled_level_eV": -7.65, "orbital_gap_eV": 7.13, "zero_point_energy_kJ_per_mol": 221.9, "entropy_at_298_K_J_per_mol_K": 351, "strongest_harmonic_infrared_bands_[cm⁻¹,km/mol]": [[384, 100], [595, 86], [690, 71], [736, 205], [862, 154]], "atoms_Å": "Al 0.000 0.000 0.000; C 0.420 -0.835 -1.705; H -0.426 -1.391 -2.116; H 1.241 -1.550 -1.586; H 0.743 -0.100 -2.446; C -1.256 -0.716 1.313; H -1.785 0.070 1.856; H -2.001 -1.369 0.853; H -0.727 -1.316 2.061; O 0.852 1.438 0.336; H 0.747 1.933 1.144"}}, {"species": "AlMe2", "name": "dimethylaluminium", "formula": "C2H6Al", "spin": "doublet", "⟨S²⟩_in_ωB97M-V": 0.751, "starts_relaxed": {"by the learned potential": 16, "by DFT, until clearly higher": 1}, "in_PBE0-D3(BJ)": {"bonds_to_the_centre": [{"ligand": "Me", "count": 2, "distances_Å": {"Al–C": 1.969}, "bond_order": 0.87, "relaxed_force_constant_N_per_m": 207, "ligand's_intrinsic_charge_e": -0.38}], "angles_degrees": {"C–Al–C": [118]}, "centre's_charge_e": {"intrinsic": 0.76, "Bader": 1.49}, "centre's_intrinsic_spin_population": 0.82, "dipole_moment_D": 0.43, "highest_filled_level_eV": -4.98, "orbital_gap_eV": 3.22, "zero_point_energy_kJ_per_mol": 182.5, "entropy_at_298_K_J_per_mol_K": 312, "strongest_harmonic_infrared_bands_[cm⁻¹,km/mol]": [[672, 60], [738, 74], [1185, 15], [3021, 20], [3096, 20]], "atoms_Å": "Al 0.000 0.000 0.000; C 1.318 0.238 1.444; H 0.907 0.658 2.362; H 1.767 -0.732 1.685; H 2.128 0.891 1.100; C 0.656 -0.666 -1.733; H 1.182 -1.616 -1.586; H -0.125 -0.820 -2.479; H 1.383 0.043 -2.143"}}, {"species": "OH", "name": "hydroxyl radical", "formula": "HO", "smiles": "[OH]", "spin": "doublet", "⟨S²⟩_in_ωB97M-V": 0.753}], "run_times": ["search over shapes, conformers and spins, with the learned potential OrbMol-v2, 3 runs (2 to 11 atoms): 14 to 36 s each on 4 vCPUs (AMD EPYC, Intel Xeon).", "PBE0-D3(BJ) relaxations and vibrations, in the DFT code, 3 runs (2 to 11 atoms): 5 to 30 s each on 4 vCPUs (AMD EPYC).", "single points in four functionals, with PBE0's charges and bond orders, in the DFT code, 3 runs (2 to 11 atoms): 8 to 47 s each on 4 vCPUs (AMD EPYC).", "CCSD(T) in a triple-zeta basis, and MP2 in a quadruple-zeta one, in the DFT code, 2 runs (9 to 11 atoms): 14 to 18 s each on 8 vCPUs (AMD EPYC).", "CCSD(T) in a triple-zeta basis, and MP2 in a quadruple-zeta one, in the DFT code (2 atoms): 3 s on 4 vCPUs (AMD EPYC).", "PBE0-D3(BJ) single points of the two unrelaxed fragments, in the DFT code (9 atoms): 10 s on 4 vCPUs (AMD EPYC)."]}